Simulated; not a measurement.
{"formula": "V4MnRu", "space_group": "P4/mmm", "property": "magnetic moments under pressure", "method": {"name": "r²SCAN, from cells of slightly less and more volume with the shape and atoms relaxed, at 0 K", "program": "dft", "known_error": "In our tests of r²SCAN on three strongly magnetic metals, the net moment's fall with pressure was within 12% of the measured one in two of them, but three times too small in YFe₂, and in 29 crystals whose d ln m/d ln V was 1 or more, another meta-GGA found no magnetic order in half, and typically differed by a factor of two in the rest."}, "notes": ["r²SCAN can give V, Cr or Mn moments that are too large, or that the real metal lacks, and may then make it far too soft. In one test, on ten metals in which a third or more of the atoms were of those elements and had at least 1 μB, three bulk moduli were 24 to 43% below the measured ones, and the rest within 18%.", "The remaining notes are on the crystal's structure and ground state.", "r²SCAN can give a metal moments that are too large, or that the real one lacks, and can choose the wrong order."], "structure": {"cell": {"a": 2.956, "c": 8.99}, "sites": [["V", "2g", 0, 0, 0.3306], ["V", "2h", 0.5, 0.5, 0.1639], ["Mn", "1a", 0, 0, 0], ["Ru", "1d", 0.5, 0.5, 0.5]], "relaxed_in": "r²SCAN", "starting_structure": "a calculated one from the Open Quantum Materials Database"}, "values": {"log_moment_slope_with_log_volume": 4.91, "hydrostatic_bulk_modulus_GPa": 149}, "ground_state": {"method": "r²SCAN", "program": "dft", "energy_above_hull_meV_per_atom": 27, "magnetic_order": "antiferromagnetic"}, "notes_on_the_results": {"notes": ["With 2% less and more volume (steps of 0.02 in ln V), and the shape and atoms relaxed, in the same magnetic order, the pressure changes by +3.12 and −2.84 GPa, which is a bulk modulus of 149 GPa. Each 1% of volume changes a by 0.34% and c by 0.32%.", "The integral of the spin density's size, which is 1.02 μB per atom, changes by −10.43% when squeezed and by +9.22% when stretched, so d ln m/d ln V is 4.91."]}, "run_times": {"this_property": ["r²SCAN relaxation in a fixed cell, 5 runs (12 atoms, 576 k-points, spin-polarised): from 19 s (1 step) to 2.4 min (4 steps) on 16 vCPUs (Intel Xeon), summing to 4.4 min."]}}